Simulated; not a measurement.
{"formula": "Mg3Zr2TiN6", "space_group": "C2/m", "property": "electric field gradients and quadrupole couplings", "method": {"name": "r²SCAN", "program": "dft", "known_error": "In our tests on 74 crystals, 83 quadrupole couplings of various elements lay typically 10% from the measured ones, and within 25% four times in five, though small ones can be far off."}, "notes": ["The gradients are for atoms at rest. Vzz is the tensor's principal value of largest size. A coupling is the size of eQVzz/h, for the isotope's tabulated quadrupole moment Q (Stone, IAEA, INDC(NDS)-0833, 2021). A site's number counts its element's sites in the structure's order."], "structure": {"cell": {"a": 13.66, "b": 3.15, "c": 6.25, "beta": 102.65}, "sites": [["Mg", "2a", 0, 0, 0], ["Mg", "4i", 0.3379, 0, 0.6682], ["Zr", "4i", 0.3354, 0, 0.1729], ["Ti", "2c", 0, 0, 0.5], ["N", "4i", 0.1583, 0, 0.5819], ["N", "4i", 0.1676, 0, 0.0782], ["N", "4i", 0.4985, 0, 0.2684]], "relaxed_in": "r²SCAN", "starting_structure": "a calculated one from the Alexandria database"}, "values": {"sites": {"Mg1": {"Vzz_1e21_V_per_m2": -0.89, "asymmetry": 0.13, "isotope": "25Mg", "quadrupole_coupling_size_MHz": 4.27, "highest_NQR_line_MHz": 1.28}, "Mg2": {"Vzz_1e21_V_per_m2": 0.48, "asymmetry": 0.01, "isotope": "25Mg", "quadrupole_coupling_size_MHz": 2.29, "highest_NQR_line_MHz": 0.687}, "Zr": {"Vzz_1e21_V_per_m2": 2.12, "asymmetry": 0.2, "isotope": "91Zr", "quadrupole_coupling_size_MHz": 9.02, "highest_NQR_line_MHz": 2.69}, "Ti": {"Vzz_1e21_V_per_m2": -1.45, "asymmetry": 0.59, "isotope": "49Ti", "quadrupole_coupling_size_MHz": 8.64, "highest_NQR_line_MHz": 1.78}, "N1": {"Vzz_1e21_V_per_m2": 1.25, "asymmetry": 0.47, "Vzz_axis": "towards a neighbouring Ti", "isotope": "14N", "quadrupole_coupling_size_MHz": 0.618, "highest_NQR_line_MHz": 0.537}, "N2": {"Vzz_1e21_V_per_m2": 0.3, "asymmetry": 0.39, "Vzz_axis": "along its bonds to Mg and Zr", "isotope": "14N", "quadrupole_coupling_size_MHz": 0.146, "highest_NQR_line_MHz": 0.124}, "N3": {"Vzz_1e21_V_per_m2": -1.66, "asymmetry": 0.24, "Vzz_axis": "along its bonds to Mg and Zr", "isotope": "14N", "quadrupole_coupling_size_MHz": 0.822, "highest_NQR_line_MHz": 0.667}}}, "ground_state": {"method": "r²SCAN", "program": "dft", "energy_above_hull_meV_per_atom": 31, "magnetic_order": "none"}, "notes_on_the_results": {"notes": ["By Löwdin's projections, N1's p orbital along the axis of Vzz holds 1.49 electrons, and the two across it 1.52 each on average; N2's p orbital along the axis of Vzz holds 1.52 electrons, and the two across it 1.53 each on average; N3's p orbital along the axis of Vzz holds 1.54 electrons, and the two across it 1.50 each on average. These counts move charge from anions to cations, so they compare only between sites with like neighbours, and to about 0.03 electron. In our tests an imbalance of under 0.2 electron followed the gradient poorly.", "The remaining notes are on the crystal's structure and ground state.", "At its size, the gap in r²SCAN is typically 20 to 40% too narrow, by our tests, and can be under half the real one."]}, "run_times": {"this_property": ["r²SCAN single point with electric field gradients (12 atoms, 288 k-points): 17 s on 4 vCPUs (AMD EPYC).", "r²SCAN single point (12 atoms, 288 k-points): 22 s on 4 vCPUs (AMD EPYC).", "Together these used 2.6 vCPU-minutes."]}}